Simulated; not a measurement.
{"formula": "RuRh2", "space_group": "I4/mmm", "property": "orbital make-up of the electronic states", "method": {"name": "r²SCAN, with Löwdin's projections of the states", "program": "our DFT code", "known_error": "In our tests on 61 crystals, our DFT code and VASP agreed within 0.05 eV on a centre and 1 point on a share nine times in ten, but another choice of orbitals often changes a share by 10 to 60% of itself, and typically moves a centre by 0.1 eV, or by 0.3 for an early metal's d and 0.7 for a metal's p."}, "notes": ["Our DFT code projects the states on free atoms' orbitals, made orthogonal by Löwdin's method, and our own script averages over energy, so counts and shares are approximate.", "A shell's centre is the mean energy of the middle 80% of its filled states, over all its element's atoms, and its marks are the means around their 10% and 90% points. Its count includes its share of the bonds, so a formally empty shell has one too.", "Energies are from the Fermi level, and states are counted down to −12 eV. A shell may have gaps between its marks, so its centre is a mean and needn't be a level. Weight in a distant band can pull a mark far out, and the centre too.", "Densities of states are of both spins, and are converged to about 5%, except beside narrow peaks and in dips. Those at the Fermi level are averaged over about 0.1 eV, so beside a steep edge they take in its tail.", "The rest of the states lies in shells that aren't named, such as most elements' outer s, or in no orbital, as between the atoms. Most metals' empty p shells aren't projected on, so their neighbours' counts and shares take in part of that weight."], "structure": {"cell": {"a": 2.68, "c": 11.402}, "sites": [["Ru", "2a", 0, 0, 0], ["Rh", "4e", 0, 0, 0.3372]], "relaxed_in": "r²SCAN", "starting_structure": "a calculated one from the Alexandria database"}, "values": {"filled_shells": {"Ru 4d": {"electrons_per_atom": 7.1, "centre_eV": -3.28, "lower_mark_eV": -5.7, "upper_mark_eV": -0.7}, "Rh 4d": {"electrons_per_atom": 8.1, "centre_eV": -3.15, "lower_mark_eV": -5.6, "upper_mark_eV": -0.8}}, "states_at_the_fermi_level_per_eV_per_atom": 0.93, "mean_states_per_eV_per_atom_in_ranges_from_the_fermi_level": {"−1.5 to 0 eV": 1.2, "−0.3 to 0 eV": 0.96, "0 to 0.3 eV": 0.92, "0 to 1.5 eV": 1.21}, "shares_at_the_fermi_level_percent": {"Rh 4d": 58, "Ru 4d": 36, "the rest": 6}, "states_at_the_fermi_level_per_eV_per_atom_of_its_element": {"Ru 4d": 1.0, "Rh 4d": 0.8}}, "ground_state": {"method": "r²SCAN", "program": "our DFT code", "energy_above_hull_meV_per_atom": 9, "magnetic_order": "none"}, "notes_on_the_results": {"notes": ["Within 1.5 eV of the Fermi level the density of states, per eV and atom and averaged over about 0.1 eV, is highest (1.92) at +0.90 eV. It stays above half of that from +0.28 to +1.23 eV. Within 1.5 eV of the Fermi level it is lowest (0.45) at the upper end of that range."]}, "run_times": {"this_property": ["Our DFT code, r²SCAN single point with density of states (3 atoms, 14×14×14 k-mesh, 25×25×25 k-mesh for the density of states): 28 s on 4 vCPUs (AMD EPYC)."]}}